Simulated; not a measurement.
{"film": "amorphous In–Ga–Zn oxide (In:Ga:Zn = 3:1:1)", "defect": "one added H", "method": "Plane-wave PAW DFT in VASP 6.6.1, with the potentials In_d, Ga_d_GW, Zn, O and H, at 450 eV, in a periodic amorphous cell of about 72 metal atoms, made self-consistent at the one k-point (¼, ¼, ¼). Each run begins with a rough one in PBEsol, which in a charged cell gives a BRMIX warning, as it starts from neutral atoms. Every run is a single point at a structure that r²SCAN relaxed in our DFT code, in a cell that a learned potential had quenched. A defect's structure is a minimum from a search about one site. It needn't be the lowest there, nor its charge the stable one. The cell has one defect for about 100 O, and a uniform background cancels any charge. Its O are matched to the perfect film's by the least movement, which also names any vacant site, and a distance from the defect is from the nearest of that site and its H. r²SCAN and LAK are meta-GGAs, and HSE06 is a screened hybrid. A quadrupole coupling, as NMR sees it, is C_Q = eQV_zz/h, where V_zz is the largest principal value in size of the electric field gradient at the nucleus, with the atoms at rest and no spin. η is that tensor's asymmetry, from 0 to 1, and near 1 the sign of C_Q means little. Q is 2.85783 for ²H, −25.58 for ¹⁷O, 772 for ¹¹⁵In, 107 for ⁷¹Ga and 122 for ⁶⁷Zn, in mb (Pyykkö, Mol. Phys. 116, 1328, 2018), the last good to 8%. The cores are frozen, so their polarisation is left out. The atoms described are any H, any hydroxyl's O, the nearest metal to any H on metal and, where electrons are trapped, the nearby metal or pair of metals whose spheres gain most s electrons in r²SCAN. Beside an H, those must also match the metals that hold the electrons in our DFT code. If that leaves no O or no metal, the most changed one is added, which is that within 4 Å whose 1s level the defect moves most, up or down. In, Ga and Zn count as bonded to O within 2.65, 2.35 and 2.5 Å, and to H within 2.45, 2.2 and 2.25, and H to O within 1.3.", "film's_making": "The film is modelled by 8 cubic, periodic and stoichiometric cells of 168 atoms, with no surface and no hydrogen of their own. A learned potential cooled each from a melt, at 10 K/ps from 1,900 to 700 K, at no pressure. r²SCAN relaxed the cells to zero pressure, though a cube keeps a shear stress of about 1 GPa, and aged them: it put a vacancy (neutral, and +2) or a proton at each O, or a hydride beside each metal atom, relaxed, undid that and relaxed again, and kept any form that was over 0.04 eV lower with no O–O or metal–metal bond. A wider search can still find lower ones. A sputtered or ALD film isn't made so, and its structure may differ.", "known_errors": "Against PySCF's r²SCAN with all electrons in 11 small molecules, the gradients at In, Ga and Zn were on average 10 to 12% too small with the usual potentials, and 2 to 4% with semicore ones, which free the next s and p shells. With either they were about 4% too small at O, and 3% too large at H. In four cells of amorphous InGaZnO₄, semicore potentials raised In's by 10%, Ga's by 9% and Zn's by 4%. No value here is corrected for that. In five defects' cells with the usual potentials, a cutoff of 600 eV or four k-points moved an element's in r²SCAN by under 1% on average. No larger cell was tried, and no second code has repeated a film.", "lab_check": "Against seven measured couplings of Zn, Ga and O in crystalline oxides and hydroxides, r²SCAN's median miss was 20%, which misses our bar of 15%, LAK's 20% and HSE06's 18%. r²SCAN's were 20 to 26% too small at three Ga, 43% at the one Zn, and up to 17% too large at three O. With semicore potentials, which we tried afterwards, its median miss was 18%. We found none at In or H, or in a film.", "series": "Quadrupole couplings: added H atoms in amorphous In–Ga–Zn oxide (In:Ga:Zn = 3:1:1)", "cell": {"name": "cell 5, site 117", "atoms_with_no_defect": "In42 Ga14 Zn14 O98", "side_Å": 13.07, "film's_density_g/cm³": 6.27}, "charge": "+1", "hydrogen_is": "a hydroxyl", "atoms_within_4_Å_of_the_defect_or_described_below,_by_their_numbers_in_this_cell,_xyz_in_Å": "H 168: 0.00 0.00 0.00; O 70: -0.97 0.02 -0.04; O 155: 0.95 -1.81 0.51; Zn 60: -1.46 1.06 1.58; O 132: 1.92 0.19 -1.50; In 28: -1.65 0.23 -2.02; In 25: 1.30 -1.86 -1.54; In 41: -0.81 -2.10 1.66; O 76: -0.09 2.39 1.50; O 147: -0.75 -0.28 2.84; O 158: -0.57 -1.65 -2.60; In 36: 1.32 2.04 -2.37; O 141: 2.25 0.56 2.53; O 151: -0.20 3.12 -1.43; Ga 46: 1.10 -0.68 3.23; O 115: -1.66 -3.14 0.04; O 73: -0.47 1.29 -3.35; Ga 51: -0.24 3.72 0.27; O 117: -3.28 -0.94 -1.72; In 30: 1.80 2.68 2.22; O 167: -3.18 1.90 1.46", "nuclei": [{"nucleus": "²H of atom 168", "is": "a hydroxyl's H", "neighbours_(and_how_many_O_each_metal_has)": "nearest O at 0.973 and 2.11 Å; its O has Zn at 1.98 Å (4 O), In at 2.10 Å (5 O)", "C_Q_MHz": {"r²SCAN": 0.273, "LAK": 0.273, "HSE06": 0.275}, "η": {"r²SCAN": 0.09, "LAK": 0.09, "HSE06": 0.09}}, {"nucleus": "¹⁷O of atom 70", "is": "a hydroxyl's O", "neighbours_(and_how_many_O_each_metal_has)": "Zn at 1.98 Å (4 O), In at 2.10 Å (5 O); H at 0.973 Å", "from_the_defect_Å": 0.97, "in_the_perfect_film": "Zn at 1.89 Å (4 O), In at 2.03 Å (5 O), In at 2.12 Å (5 O)", "moved_from_there_Å": 0.54, "in_the_perfect_film_in_r²SCAN": {"C_Q_MHz": -5.18, "η": 0.96}, "C_Q_MHz": {"r²SCAN": 5.96, "LAK": -6.19, "HSE06": 6.09}, "η": {"r²SCAN": 0.98, "LAK": 0.9, "HSE06": 0.94}}, {"nucleus": "¹¹⁵In of atom 41", "is": "the most changed metal within 4 Å", "neighbours": "O at 2.10, 2.11, 2.12, 2.17 and 2.27 Å; nearest metal Ga at 2.85 Å", "from_the_defect_Å": 2.8, "in_the_perfect_film": "O at 2.10, 2.10, 2.12, 2.16 and 2.17 Å; nearest metal Zn at 2.93 Å", "moved_from_there_Å": 0.47, "in_the_perfect_film_in_r²SCAN": {"C_Q_MHz": 208, "η": 0.11}, "C_Q_MHz": {"r²SCAN": 383, "LAK": 379, "HSE06": 401}, "η": {"r²SCAN": 0.2, "LAK": 0.2, "HSE06": 0.21}}], "other_atoms_within_4_Å": {"columns": "the atom (and its neighbours), its distance from the defect in Å, C_Q in MHz in the perfect film in r²SCAN, the same here in r²SCAN, LAK and HSE06, and η here in r²SCAN", "rows": ["O 155 (In3) 2.11 3.91 3.24 2.92 3.49 0.69", "Zn 60 (4 O) 2.40 22.5 -13.0 -13.2 -13.7 0.96", "O 132 (In2Ga) 2.44 5.59 5.41 5.03 5.65 0.73", "In 28 (5 O) 2.62 -216 -272 -270 -288 0.35", "In 25 (5 O) 2.74 171 190 186 201 0.17", "O 76 (InGaZn) 2.82 5.11 5.17 4.68 5.43 0.31", "O 147 (In2GaZn) 2.95 3.04 2.64 2.51 2.79 0.40", "O 158 (In3Ga) 3.13 3.65 3.30 3.12 3.44 0.46", "In 36 (6 O) 3.40 244 247 244 258 0.58", "O 141 (In2Ga) 3.43 5.27 5.24 4.76 5.54 0.60", "O 151 (In2Ga) 3.44 4.46 4.59 4.26 4.80 0.60", "Ga 46 (4 O) 3.48 -17.2 -19.0 -19.1 -20.0 0.92", "O 115 (In4) 3.55 -1.34 -1.73 -1.61 -1.82 0.36", "O 73 (In3Zn) 3.62 -2.13 -2.02 -1.89 -2.11 0.49", "Ga 51 (4 O) 3.73 -16.7 -17.0 -16.9 -17.7 0.18", "O 117 (In3) 3.82 5.48 5.67 5.11 5.99 0.17", "In 30 (5 O) 3.92 272 280 278 295 0.34", "O 167 (In3Zn) 3.98 -2.22 -2.04 -1.89 -2.16 0.66"]}, "run_times": ["r²SCAN ground state, with core levels and field gradients, in VASP, 2 runs (168 to 169 atoms): 658 to 1,169 s each on 16 vCPUs (AMD EPYC).", "LAK ground state, with core levels and field gradients, in VASP (169 atoms): 836 s on 16 vCPUs (AMD EPYC).", "HSE06 ground state, with core levels and field gradients, in VASP (169 atoms): 2,923 s on 16 vCPUs (AMD EPYC)."]}